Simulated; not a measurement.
{"formula": "BaBiO3", "space_group": "C2/m", "property": "plasma frequency and Fermi velocity", "method": {"name": "r²SCAN", "program": "The DFT code and BoltzTraP2 26.3.1", "known_error": "In our tests on 28 metals, its plasma frequencies missed the measured ones by 13% in the median and were mostly too high, most of all in the magnets Fe and FeSn, at 1.7 and 2.6 times the measured."}, "notes": ["BoltzTraP2 interpolated the bands from 494 irreducible k-points. The sums over the Fermi surface are at 300 K, without spin–orbit coupling. The plasma frequency is Drude's, unscreened. All electrons are taken to have one mean free path λ, which isn't calculated. Correlations that make electrons heavier are left out.", "The remaining notes are on the crystal's structure and ground state.", "A crystal with this formula and space group has been made, but this one began from another, predicted structure, and needn't have the same arrangement of atoms."], "caution": "Some of these results are doubtful; see the notes after them.", "values": {"plasma_frequency_eV": 2.29, "rms_fermi_velocity_1e5_m_per_s": 4.9, "resistivity_times_mean_free_path_1e-16_ohm_m2": 46.6, "lowest_plasma_frequency_eV": 0.17, "highest_plasma_frequency_eV": 3.53, "resistivity_times_mean_free_path_along_best_axis_1e-16_ohm_m2": 19.9, "resistivity_times_mean_free_path_along_worst_axis_1e-16_ohm_m2": null}, "structure": {"cell": {"a": 26.135, "b": 4.363, "c": 6.095, "beta": 102.37}, "sites": [["Ba", "4i", 0.3193, 0, 0.0314], ["Ba", "4i", 0.4378, 0, 0.6929], ["Bi", "4i", 0.0598, 0, 0.8033], ["Bi", "4i", 0.1853, 0, 0.4838], ["O", "2a", 0, 0, 0], ["O", "2c", 0, 0, 0.5], ["O", "4i", 0.1101, 0, 0.5689], ["O", "4i", 0.1179, 0, 0.0906], ["O", "4i", 0.2217, 0, 0.82], ["O", "4i", 0.3241, 0, 0.5575], ["O", "4i", 0.4444, 0, 0.2055]], "relaxed_in": "r²SCAN", "starting_structure": "a calculated one from the Open Quantum Materials Database"}, "ground_state": {"method": "r²SCAN", "program": "dft", "energy_above_hull_meV_per_atom": 45, "magnetic_order": "none"}, "notes_on_the_results": {"notes": ["The plasma frequency is 3.53 eV along b, 1.79 along c and 0.17 normal to the bc plane, with a root mean square of 2.29. On their own k-mesh, these sums have 0.14 states per eV and atom at the Fermi level.", "The resistivity times λ is 19.9 × 10⁻¹⁶ Ω m² along b, 71.6 along c and 7400 normal to the bc plane, with a harmonic mean of 46.6. A product of over 999 isn't given as a value, since it is only rough, and the k-mesh's noise can make it far too low.", "A plasma frequency under 0.2 eV may be mostly the k-mesh's noise.", "The remaining notes are on the crystal's structure and ground state.", "The crystal lies 45 meV per atom above another structure of this formula, a measured one (COD 2100570) in space group C2/m too but with its atoms arranged differently.", "By the formula's charges, its Bi has a partly filled s shell, so in the real crystal those ions may split into two valences and open a gap. In our tests BaBiO₃, SrBiO₃ and BiO₂ were metals with one Bi site, but had gaps in lower forms with two."]}, "run_times": {"this_property": ["r²SCAN single point with band energies, 5 runs (20 atoms, 150 k-points): from 21 s (bands at 85 k-points) to 58 s (bands at 494 k-points) on 16 vCPUs (AMD EPYC), summing to 3.5 min.", "BoltzTraP2, band interpolation and Boltzmann transport, 3 runs (20 atoms, 3 bands): from 2 s (85 irreducible k-points) to 3 s (176 irreducible k-points) on 4 vCPUs (Intel Xeon), summing to 7 s.", "Together these used 56 vCPU-minutes."]}}